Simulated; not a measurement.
{"formula": "Ti2Fe2RhIrAl2", "space_group": "P-4m2", "property": "surface energy and band edges", "of": {"face": "(0 0 1)", "terminations": ["FeRh, with TiAl at 1.48 Å beneath it as cut", "TiAl, with FeIr at 1.49 Å beneath it as cut"]}, "method": {"name": "r²SCAN on a slab, with HSE06 for the band edges that are marked so", "program": "dft", "known_error": "We haven't tested such a face's values against measurement."}, "notes": ["The slab has no spin, so any moment that Fe would take up at the face is left out.", "The surface stress is rough: in our test on one face of a metal, it went from 0.8 to 1.9 N/m with the mesh and the thickness.", "The cut breaks 11.4 Fe–Al (2.57 Å), 11.4 Rh–Al (2.57 Å), 11.4 Ti–Al (2.96 Å), 11.4 Ti–Fe (2.57 Å), 11.4 Ti–Rh (2.57 Å), 5.7 Fe–Ir (2.97 Å) and 5.7 Fe–Rh (2.97 Å) bonds per nm², for the two new faces together.", "The slab's two sides differ, so its energy and stress are their means, and any pair of numbers is in the order of the terminations.", "The slab is bare and stoichiometric. A learned potential (PET-OMat) chose its cut and starting positions, from which r²SCAN relaxed it, with its middle held. A reconstruction may have been missed.", "The values leave out spin–orbit coupling.", "The remaining notes are on the crystal's structure and ground state.", "In an intermetallic compound, boride, carbide or silicide of a transition metal, the gap in r²SCAN can be too wide as well as too narrow."], "caution": "Some of these results are doubtful; see the notes after them.", "values": {"mean_surface_energy_J_per_m2": 3.2, "ionisation_energy_eV": null, "electron_affinity_eV": null, "mean_tensile_surface_stress_averaged_over_directions_N_per_m": 3.2, "outer_atoms_move_out_from_slab_middle_A": [{"Fe": -0.2, "Rh": -0.14}, {"Ti": 0.01, "Al": 0.02}]}, "structure": {"cell": {"a": 4.197, "c": 5.935}, "sites": [["Ti", "2g", 0, 0.5, 0.249], ["Fe", "1a", 0, 0, 0], ["Fe", "1c", 0.5, 0.5, 0.5], ["Rh", "1b", 0.5, 0.5, 0], ["Ir", "1d", 0, 0, 0.5], ["Al", "2g", 0, 0.5, 0.7508]], "relaxed_in": "r²SCAN", "starting_structure": "a calculated one from the Open Quantum Materials Database", "slab": {"atoms": 32, "thickness_A": 23.7, "surface_cell": {"a": 4.2, "b": 4.2, "gamma": 90.0}}}, "ground_state": {"method": "r²SCAN", "program": "dft", "energy_above_hull_meV_per_atom": 0, "magnetic_order": "none"}, "notes_on_the_results": {"notes": ["Once relaxed, the slab seems to have an electric field inside, which tilts its levels from one face to the other. So its levels are unreliable, and aren't given as values.", "The slab has no gap, because its faces have states of their own or charge passes between them. Moments or a larger reconstruction could open a gap and lower the energy."]}, "run_times": {"this_property": ["The learned potential PET-OMat, first guess at the structure, which DFT may not use (8 atoms): 12 s on 4 vCPUs (AMD EPYC).", "The learned potential PET-OMat, screening and relaxations of candidate slabs, 4 runs (at most 128 atoms): from 23 s (1 face) to 2.0 min (13 faces) on 16 vCPUs, summing to 3.7 min.", "r²SCAN single point, 12 runs (cell with vacuum): from 23 s (40 atoms, 35 k-points) to 2.1 min (40 atoms, 130 k-points) on 16 vCPUs, summing to 13 min.", "r²SCAN single point, 9 runs: from 14 s (8 atoms, 294 k-points) to 2.4 min (8 atoms, 1,976 k-points) on 4 vCPUs (Intel Xeon), summing to 8.1 min.", "r²SCAN relaxation in a fixed cell, 9 runs (cell with vacuum): from 33 s (24 atoms, 45 k-points, 3 steps) to 99 s (40 atoms, 63 k-points, 4 steps) on 16 vCPUs (Intel Xeon), summing to 9.0 min.", "HSE06 single point with band energies (8 atoms, 245 k-points, bands at 4 k-points): 36 s on 16 vCPUs (Intel Xeon).", "r²SCAN single point with band energies (8 atoms, 245 k-points, bands at 1 k-point): 12 s on 4 vCPUs (Intel Xeon).", "HSE06 single point, 3 runs (24 atoms, cell with vacuum): from 2.5 min (20 k-points) to 3.4 min (15 k-points) on 16 vCPUs (Intel Xeon), summing to 9.1 min.", "Together these used 9.9 vCPU-hours.", "These runs were for 3 cuts of its faces together."]}}